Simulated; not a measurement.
{"formula": "BiSbS3", "space_group": "C2/m", "property": "band gap under pressure", "method": {"name": "r²SCAN+rVV10, from cells of slightly less and more volume with the shape and atoms relaxed, at 0 K", "program": "dft", "known_error": "In our tests of r²SCAN on nine mostly stiff crystals without moments, the gap's dE/d ln V was on average 1.0 eV from the measured one and its dE/dP 7 meV per GPa, though a soft crystal's error per GPa can be many times that."}, "notes": ["Its molecules, chains or layers are only weakly bound to one another, so the modulus, and any slope per GPa, is rough.", "The slopes leave out spin–orbit coupling, which can change them.", "The remaining notes are on the crystal's structure and ground state.", "Without spin–orbit coupling, a narrow gap in r²SCAN+rVV10 of a compound of Sb, Te, Hg or Tl can be too wide as well as too narrow."], "caution": "Some of these results are doubtful; see the notes after them.", "values": {"gap_slope_with_pressure_meV_per_GPa": -211, "gap_slope_with_log_volume_eV": 6.13, "least_direct_gap_slope_with_log_volume_eV": 1.27, "hydrostatic_bulk_modulus_GPa": 29.1}, "structure": {"cell": {"a": 17.034, "b": 3.859, "c": 7.879, "beta": 99.75}, "sites": [["Bi", "4i", 0.2234, 0, 0.2393], ["Sb", "4i", 0.4461, 0, 0.3], ["S", "4i", 0.0275, 0, 0.2209], ["S", "4i", 0.1825, 0, 0.5975], ["S", "4i", 0.3396, 0, 0.0383]], "relaxed_in": "r²SCAN+rVV10", "starting_structure": "a calculated one from the Alexandria database"}, "ground_state": {"method": "r²SCAN+rVV10", "program": "dft", "energy_above_hull_meV_per_atom": 89, "band_gap_eV": 0.91, "band_gap_with_spin_orbit_eV": 0.84, "magnetic_order": "none"}, "notes_on_the_results": {"notes": ["With 2% less and more volume (steps of 0.02 in ln V), and the shape and atoms relaxed, the pressure changes by +0.64 and −0.52 GPa, which is a bulk modulus of 29.1 GPa. Each 1% of volume changes a by 0.53%, b by 0.02% and c by 0.53%, and the angles too.", "The r²SCAN+rVV10 gap changes by −126 meV when squeezed and by +119 meV when stretched, so dE/d ln V is 6.13 eV and dE/dP is −210.7 meV per GPa.", "The least direct gap changes by −26 meV when squeezed and by +25 meV when stretched, so its dE/d ln V is 1.27 eV and its dE/dP is −43.6 meV per GPa.", "In this method a strain lowers the structure's energy, so it is mechanically unstable, and these results are for it with its symmetry kept.", "The remaining notes are on the crystal's structure and ground state.", "Another structure of this formula, one from the Materials Project in space group Pnma, lies 87 meV per atom below the crystal."]}, "run_times": {"this_property": ["r²SCAN+rVV10 relaxation in a fixed cell, 9 runs (10 atoms, 160 k-points): from 12 s (5 steps) to 21 s (7 steps) on 16 vCPUs (AMD EPYC), summing to 2.4 min.", "r²SCAN+rVV10 single point with band energies, 2 runs (10 atoms, 96 k-points, bands at 31 k-points): 5 to 6 s each on 16 vCPUs (AMD EPYC).", "r²SCAN+rVV10 single point with band energies (10 atoms, 36 k-points, bands at 31 k-points): 11 s on 4 vCPUs (AMD EPYC).", "Together these used 42 vCPU-minutes."]}}